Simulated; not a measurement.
{"formula": "TlAg2GaSe4", "space_group": "I-4", "property": "relaxed structure and formation energy", "method": {"name": "r²SCAN+rVV10", "program": "dft"}, "notes": ["A learned potential took the relaxation's first steps, and DFT finished it. No distortion of lower symmetry was looked for, except any that an order of spins or orbitals brings, so the crystal may be unstable against one.", "The values with spin–orbit coupling rest on a further run, with no atom moved. All the others leave it out.", "The hull is built from a list of measured and predicted phases of these elements, in the same method. Most of those were relaxed by a learned potential and then loosely by DFT, which in a few left the potential's cell as it was.", "In our tests the cohesive energies of 22 transition metals missed by 0.4 eV per atom on average, and a compound carries its elements' errors in proportion.", "Without spin–orbit coupling, which lowers free atoms of Tl, Pb, Bi and Po, the cohesive energy is too high.", "A label such as Ag1 counts that element's sites, in the structure's order.", "The formation energy is relative to hcp Tl, fcc Ag, α-Ga and trigonal Se.", "Our list of phases has no other structure of this formula, so none was compared.", "Its two gaps alone don't show whether spin–orbit coupling has inverted the bands.", "r²SCAN+rVV10 puts Cu's and Ag's filled d levels too high, so such a compound's gap is typically 0.6 to 1.1 eV too narrow, and can close."], "caution": "Some of these results are doubtful; see the notes after them.", "values": {"formation_energy_eV_per_atom": -0.363, "energy_above_hull_meV_per_atom": 27, "cohesive_energy_eV_per_atom": 3.18, "band_gap_eV": 0.1, "gap_is_direct": true, "least_direct_gap_eV": 0.1, "density_g_per_cm3": 6.3, "volume_Å3_per_atom": 26.55, "magnetic_order": "none", "formation_energy_with_spin_orbit_eV_per_atom": -0.359, "band_gap_with_spin_orbit_eV": 0.06, "least_direct_gap_with_spin_orbit_eV": 0.06, "dimensions_of_bonding": 3, "is_polar": false, "nearest_neighbours_Å": {"Ga–Se": 2.41, "Ag–Se": 2.62, "Tl–Se": 2.68}, "neighbours": {"Tl": "4 Se at 2.68 Å [TlSe₄ tetrahedron]", "Ag1": "4 Se at 2.62 Å [AgSe₄ tetrahedron]", "Ag2": "4 Se at 2.64 Å [AgSe₄ tetrahedron, angles 105 to 119°]", "Ga": "4 Se at 2.41 Å [GaSe₄ tetrahedron]", "Se": "1 Ga at 2.41 Å, 2 Ag at 2.62 and 2.64 Å and 1 Tl at 2.68 Å"}, "lowest_mixture_of_other_formulas": [{"formula": "TlGaSe2", "space_group": "I4/mcm", "share_of_atoms": 0.5, "formation_energy_eV_per_atom": -0.675, "structure_is_from": "the Materials Project"}, {"formula": "AgSe2", "space_group": "Pa-3", "share_of_atoms": 0.25, "formation_energy_eV_per_atom": -0.088, "structure_is_by_analogy": true}, {"formula": "Ag2Se", "space_group": "P2_12_12_1", "share_of_atoms": 0.25, "formation_energy_eV_per_atom": -0.125, "structure_is_from": "the Materials Project"}], "energy_above_that_mixture_meV_per_atom": 27}, "structure": {"cell": {"a": 6.055, "c": 11.589}, "sites": [["Tl", "2a", 0, 0, 0], ["Ag", "2b", 0, 0, 0.5], ["Ag", "2c", 0, 0.5, 0.25], ["Ga", "2d", 0, 0.5, 0.75], ["Se", "8g", 0.2299, 0.2615, 0.634]], "relaxed_in": "r²SCAN+rVV10", "before_relaxation": {"source": "a calculated one, made by putting other elements into a structure from the Materials Project or the Crystallography Open Database and relaxing it with the learned potential PET-OMat", "space_group": "I-4", "cell": {"a": 6.185, "c": 11.736}, "sites": [["Tl", "2a", 0, 0, 0], ["Ag", "2b", 0, 0, 0.5], ["Ag", "2c", 0, 0.5, 0.25], ["Ga", "2d", 0, 0.5, 0.75], ["Se", "8g", 0.2297, 0.2596, 0.634]]}}, "notes_on_the_results": {"notes": ["With a gap as narrow as this crystal's, r²SCAN+rVV10 can put the wrong valley lowest, as it does in Ge.", "Through its 4 Se, Tl shares corners with 8 Ag and 4 Ga. Through its 4 Se, each Ag shares corners with 4 Tl, 4 Ag (Ag–Se–Ag 106°) and 4 Ga. Through its 4 Se, Ga shares corners with 4 Tl and 8 Ag.", "No lower state came from starting with parallel spins.", "The band gap is direct, at Γ."], "on_the_method": {"known_error": "On compounds with a large volume per atom in our tests, it missed measured formation enthalpies by 0.06 eV per atom and volumes by 1.7% on average. Its competing phases and elements may have used any of our builds. Put on one zero, their energies agreed within 0.13 meV per atom in nine of ten, but about one magnetic run in fifty ended in another state."}}, "run_times": {"relaxation_and_ground_state": ["The learned potential PET-MAD, first guess at the structure, which DFT may not use (8 atoms): 18 s on 4 vCPUs (AMD EPYC).", "r²SCAN+rVV10 single point, 5 runs (8 atoms): from 7 s (144 k-points, light settings) to 32 s (4×4×4 k-mesh, spin-polarised) on 4 vCPUs, summing to 86 s.", "r²SCAN+rVV10 single point (8 atoms, 432 k-points): 6 s on 16 vCPUs (AMD EPYC).", "r²SCAN+rVV10 relaxation (8 atoms, 200 k-points, 5 steps): 55 s on 4 vCPUs (Intel Xeon Platinum 8488C).", "r²SCAN+rVV10 single point with band energies, 2 runs (8 atoms, 200 k-points): 15 s (bands at 3 k-points) and 46 s (bands at 162 k-points) on 4 vCPUs (Intel Xeon 6975P-C).", "r²SCAN+rVV10+SOC single point with band energies (8 atoms, 128 k-points, bands at 7 k-points): 3 s on one H100 GPU.", "r²SCAN+rVV10+SOC single point with band energies (8 atoms, 128 k-points, with a search for the band edges over many further k-points): 18 s on 16 vCPUs (AMD EPYC).", "Together these used 21 vCPU-minutes and 3 s of an H100."]}}